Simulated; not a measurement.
{"formula": "Tl3MoBr7", "space_group": "Cm", "property": "Bader charges", "method": {"name": "r²SCAN+U+rVV10 (U = 2.7 eV on Mo), with Bader's analysis of the density", "program": "our DFT code", "known_error": "In our tests on over 100 crystals, our DFT code's and VASP's mean charges of an element differed by 0.01 e in the median, and by about 0.3 e at most, in perchlorates, where our DFT code's match a calculation with all the electrons."}, "notes": ["Sites are numbered by element in the order of the structure's list, and are given only where an element's atoms differ by 0.05 e or more.", "A Bader charge is not an oxidation state: in a salt it's usually smaller, and in an alloy it also counts how the atoms share the space.", "Our own script averages the atoms' charges, and gives any maximum of the density on a bond between two like atoms of a non-metal or metalloid to those atoms.", "The values leave out spin–orbit coupling.", "The remaining notes are on the crystal's structure and ground state.", "r²SCAN+U+rVV10 can choose the wrong magnetic order, or give one to a crystal that really has none."], "caution": "The crystal's structure or ground state is in some doubt; see the notes after the results.", "values": {"mean_charges_e": {"Tl": 0.76, "Mo": 1.55, "Br": -0.55}, "charges_of_unlike_sites_e": {"Br1": -0.54, "Br2": -0.54, "Br3": -0.51, "Br4": -0.56, "Br5": -0.57}, "mean_basin_volumes_Å3": {"Tl": 30.2, "Mo": 15.1, "Br": 34.2}}, "structure": {"cell": {"a": 9.257, "b": 10.574, "c": 7.208, "beta": 101.78}, "sites": [["Tl", "2a", 0, 0, 0], ["Tl", "4b", -0.0053, 0.2731, 0.5132], ["Mo", "2a", 0.4949, 0, 0.0147], ["Br", "2a", 0.3348, 0, 0.2749], ["Br", "2a", 0.6545, 0, 0.7543], ["Br", "2a", 0.994, 0, 0.5161], ["Br", "4b", 0.1631, 0.3222, 0.1956], ["Br", "4b", 0.3259, 0.1774, 0.8331]], "relaxed_in": "r²SCAN+U+rVV10 (U = 2.7 eV on Mo)", "starting_structure": "a calculated one from the Alexandria database"}, "ground_state": {"method": "r²SCAN+U+rVV10", "program": "our DFT code", "energy_above_hull_meV_per_atom": 52, "magnetic_order": "antiferromagnetic", "kind_of_order_is_decided_in_this_method": false}, "notes_on_the_results": {"notes": ["The remaining notes are on the crystal's structure and ground state.", "The crystal's relaxation moved far from the starting structure.", "The magnetic order is undecided, since the lowest states are too close to rank with confidence.", "The gap in r²SCAN+U+rVV10 may be too narrow, but a U on Mo or W can also open a gap in a crystal that is really a metal."]}, "run_times": {"this_property": ["Our DFT code, r²SCAN+U+rVV10 single point with Bader charges (22 atoms, 144 k-points, spin-polarised): 2.1 min on 16 vCPUs (Intel Xeon)."]}}